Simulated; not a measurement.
{"formula": "LiNpZrSe4", "space_group": "Imma", "property": "Mössbauer parameters", "of": {"nucleus": "237Np"}, "method": {"name": "r²SCAN+rVV10", "program": "dft", "known_error": "In our tests its isomer shifts missed 6 measured ones by 6 mm/s on average, of a range of 92."}, "notes": ["The parameters are for atoms at rest. They are calculated with harder PAW data than usual. Velocities are for the γ ray of 59.54 keV. The coupling is eQVzz, for the ground level's tabulated quadrupole moment Q of +3886 mb (Stone, IAEA, INDC(NDS)-0833, 2021).", "The isomer shift is against NpAl₂, from the density at the nucleus by a straight line that is fitted to the measured shifts of 6 sites. So few sites, of which only one is in a metal, make the known error itself unsure. The one of Np(VI) was missed by 16 mm/s when it was left out of the fit. We haven't compared this nucleus's calculated couplings with measured ones.", "Spin–orbit coupling is left out, which can move the gradients at and beside Np. In our tests it moved some heavy elements' by next to nothing, and Bi's in Bi₂Se₃ by over half.", "The gradients are those of the magnetic state, whose order, uneven filling of the orbitals or slight distortion can give a site a gradient or an asymmetry that the structure's symmetry forbids.", "The remaining notes are on the crystal's structure and ground state.", "A partly filled 5f shell has several states in r²SCAN, and a calculation can end in one that is up to 0.1 eV per atom above the lowest, with another gap and another ranking of the magnetic orders.", "The ground state's moments on neptunium are the spins alone, without the orbital moments that spin–orbit coupling brings. The real moments on neptunium, and their order, may be quite different, or they may vanish.", "r²SCAN puts the filled 5f levels of neptunium too high and the empty ones too low, which can close a gap, and then makes its magnetic order unreliable.", "r²SCAN+rVV10 can give a metal moments that are too large, or that the real one lacks, and can choose the wrong order."], "caution": "The crystal's structure or ground state is in some doubt; see the notes after the results.", "structure": {"cell": {"a": 7.83, "b": 8.355, "c": 11.469}, "sites": [["Li", "4e", 0, 0.25, 0.6284], ["Np", "4a", 0, 0, 0], ["Zr", "4c", 0.25, 0.25, 0.25], ["Se", "8h", 0, 0.0237, 0.2531], ["Se", "8i", 0.2536, 0.25, 0.016]], "relaxed_in": "r²SCAN+rVV10", "starting_structure": "a calculated one from the Alexandria database"}, "values": {"sites": {"Np": {"isomer_shift_mm_per_s": 19, "quadrupole_coupling_mm_per_s": null}}}, "ground_state": {"method": "r²SCAN+rVV10", "program": "dft", "energy_above_hull_meV_per_atom": 39, "magnetic_order": "ferromagnetic", "kind_of_order_is_decided_in_this_method": false}, "notes_on_the_results": {"notes": ["At Np the calculation gives a quadrupole coupling eQVzz of −21.28 mm/s, from Vzz = −10.9 at 47° to its shortest bond (to Se) and η = 0.62, with Vzz in 10²¹ V/m².", "No quadrupole coupling is given as a value, since the f shell may be partly filled, and this calculation can't be relied on for which of its orbitals are filled.", "No hyperfine field is given, since at Np it usually comes mostly from the 5f electrons' orbital moment, which needs spin–orbit coupling.", "The remaining notes are on the crystal's structure and ground state.", "The magnetic order is undecided, since the lowest states are too close to rank with confidence.", "The ground state's bands, in r²SCAN+rVV10, touch or overlap only slightly, and that functional can close a real gap.", "Spin–orbit coupling takes the ground state's density of states at the Fermi level from 0.08 to 0.13 per eV per atom."]}, "run_times": {"this_property": ["r²SCAN+rVV10 single point with electric field gradients, 2 runs (14 atoms, spin-polarised, 800 eV cutoff): 5.0 min (288 k-points) and 10 min (8×8×8 k-mesh) on 16 vCPUs (Intel Xeon)."]}}